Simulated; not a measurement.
{"formula": "Bi17W3O33", "space_group": "P1", "property": "refractive index and optical absorption", "method": {"name": "r²SCAN+U by independent particles, moved to HSE06's gap, without excitons, local fields, phonons or spin–orbit coupling", "program": "dft", "known_error": "We have no test on magnets, and in our tests on 54 other crystals with direct gaps over 1.2 eV, it missed the refractive index measured below the gap by 3% on average."}, "notes": ["In a magnet one shift for all transitions is crude, and those within an ion's own shell, which colour many such crystals, are missing. With Bi, spin–orbit coupling could lower the edge by anything from almost nothing to about 1.2 eV, and no value from this spectrum is corrected for that. If p, d or f levels of Bi and W form a band edge, spin–orbit coupling mixes them, which can brighten a weak or forbidden transition, though not one that parity forbids, and can shrink the spread between polarisations.", "Spin–orbit coupling, which is left out, may change the gap and this spectrum.", "The onsets share the error of HSE06's gap. In our one test on a magnet of a 4d or 5d metal HSE06's gap was about 2 eV wider than the measured one, and in 44 magnetic insulators of 3d metals it missed by 0.7 eV on average.", "Coordinates of k are in the reciprocal axes of the conventional cell.", "The remaining notes are on the crystal's structure and ground state.", "The gap in r²SCAN+U may be too narrow, but a U on Mo or W can also open a gap in a crystal that is really a metal.", "The magnetic orders were compared without spin–orbit coupling, which is strong on W, and can change which is lowest.", "r²SCAN+U can choose the wrong magnetic order, or give one to a crystal that really has none.", "A U can give moments to a compound with one d electron that really has none, as it does the metal SrVO₃, and VO₂, whose ions really pair."], "caution": "Some of these results are doubtful; see the notes after them.", "values": {"refractive_index_at_long_wavelengths": 2.57, "electronic_permittivity": 6.63, "refractive_index_at_589_nm": 2.56, "refractive_index_at_589_nm_by_polarisation": {"at 28° from a": 2.34, "at 35° from b": 2.65, "at 61° from b": 2.68}, "birefringence_at_long_wavelengths": 0.24, "birefringence_at_589_nm": 0.334, "abbe_number": null, "onset_of_direct_absorption_at_1_per_μm_eV": 1.55, "onset_above_band_gap_eV": 0.3, "onset_of_direct_absorption_at_10_per_μm_eV": 2.02, "direct_absorption_at_589_nm_per_μm": 7.3, "efficiency_of_an_ideal_solar_cell_0.5_μm_thick_by_direct_absorption_percent": 26.9}, "structure": {"cell": {"a": 10.248, "b": 10.281, "c": 10.488, "alpha": 108.45, "beta": 116.67, "gamma": 101.93}, "sites": [["Bi", "1a", 0, 0, 0], ["Bi", "1a", 0.0059, 0.9226, 0.3333], ["Bi", "1a", 0.1036, 0.8092, 0.6952], ["Bi", "1a", 0.1793, 0.6388, 0.3768], ["Bi", "1a", 0.2459, 0.5183, 0.7436], ["Bi", "1a", 0.2762, 0.3974, 0.0684], ["Bi", "1a", 0.3161, 0.2892, 0.4146], ["Bi", "1a", 0.391, 0.2175, 0.772], ["Bi", "1a", 0.42, 0.113, 0.1349], ["Bi", "1a", 0.463, 1.0036, 0.483], ["Bi", "1a", 0.5116, 0.8774, 0.8059], ["Bi", "1a", 0.5788, 0.799, 0.1825], ["Bi", "1a", 0.6782, 0.5944, 0.8863], ["Bi", "1a", 0.6939, 0.5003, 0.2271], ["Bi", "1a", 0.7636, 0.4007, 0.5805], ["Bi", "1a", 0.8085, 0.2874, 0.9508], ["Bi", "1a", 0.9617, 0.103, 0.628], ["W", "1a", 0.0973, 0.71, 0.0374], ["W", "1a", 0.5822, 0.6849, 0.5153], ["W", "1a", 0.8817, 0.2153, 0.2666], ["O", "1a", 0.0489, 0.3205, 0.481], ["O", "1a", 0.0471, 0.9932, 0.7696], ["O", "1a", 0.0584, 0.1342, 0.2449], ["O", "1a", 0.0882, 0.7981, 0.4812], ["O", "1a", 0.1814, 0.9092, 0.0403], ["O", "1a", 0.188, 0.3014, 0.8036], ["O", "1a", 0.218, 0.8287, 0.2884], ["O", "1a", 0.2394, 0.1967, 0.1379], ["O", "1a", 0.2739, 0.6521, 0.6224], ["O", "1a", 0.2702, 0.6756, 0.0602], ["O", "1a", 0.3156, 0.1234, 0.5075], ["O", "1a", 0.3429, 0.965, 0.8388], ["O", "1a", 0.4043, 0.4221, 0.7263], ["O", "1a", 0.3754, 0.5313, 0.3481], ["O", "1a", 0.4486, 0.8072, 0.5428], ["O", "1a", 0.4546, 0.3053, 0.0885], ["O", "1a", 0.4934, 0.7258, 0.9363], ["O", "1a", 0.5019, 0.2171, 0.3921], ["O", "1a", 0.4965, 0.5665, 0.1371], ["O", "1a", 0.5542, 0.1023, 0.7419], ["O", "1a", 0.6731, 0.4005, 0.7214], ["O", "1a", 0.6363, 0.6999, 0.7202], ["O", "1a", 0.6522, 0.3864, 0.9829], ["O", "1a", 0.6914, 0.8184, 0.4868], ["O", "1a", 0.7298, 0.2709, 0.2805], ["O", "1a", 0.6798, 0.5389, 0.4786], ["O", "1a", 0.7683, 0.1136, 0.0283], ["O", "1a", 0.7717, 0.7331, 0.2146], ["O", "1a", 0.8009, 0.0281, 0.2525], ["O", "1a", 0.9382, 0.8066, 0.0477], ["O", "1a", 0.9558, 0.3826, 0.225], ["O", "1a", 0.9741, 0.6189, 0.8162], ["O", "1a", 0.9893, 0.561, 0.0582]], "relaxed_in": "r²SCAN+U (U = 3 eV on W)", "starting_structure": "a calculated one from the Alexandria database"}, "ground_state": {"method": "r²SCAN+U", "program": "dft", "energy_above_hull_meV_per_atom": 53, "magnetic_order": "ferromagnetic", "kind_of_order_is_decided_in_this_method": false}, "notes_on_the_results": {"notes": ["Every transition is moved down by 0.12 eV, which makes the least direct gap 1.28 eV, as in HSE06. The band gap in HSE06 is 1.25 eV, and without phonons nothing is absorbed between the two.", "The transition across r²SCAN+U's least direct gap, at a point near k = (0.17, −0.25, 0.08), is weak: its Kane energy 2|p|²/m is 0.09 eV, as a mean over polarisations. The first transition at that point whose mean Kane energy is 1 eV or more lies 2.31 eV higher.", "Some polarisation reaches 1 per μm at 1.31 eV, and at 1.67 eV all of them do, a spread of 0.36 eV. The first polarisation lies at 34° from a and the last at 34° from b, 90° apart. In between, the strongest absorption falls back to 1.1 per μm, at 1.50 eV.", "Up to 8 eV, the mean ε₂, smoothed by 0.1 eV, has peaks of 2.4 at 1.7 eV and 7.3 at 5.5 eV.", "Light of 589 nm lies above the direct gap, so the index there is the real part of a complex one, which we haven't tested and which can change fast with the wavelength. The mean index doesn't rise from 656 nm to 486, where it is 2.81 and 2.56, so it has no Abbe number.", "The mean indices, the absorption, its onsets and the efficiency are from n and k averaged over the three principal polarisations, whose permittivities are the eigenvalues of the complex tensor. The electronic permittivity is the mean of those eigenvalues in the static limit, and so needn't be the mean index squared. At 589 nm the three polarisations have indices of 2.35, 2.65 and 2.67, and coefficients 4πk/λ of 15, 4.4 and 2.4 per μm. The onsets that are given for single polarisations are for linear ones, which needn't be these. Where the polarisations differ much, a real film or powder can be far from their mean, depending on its grains' size and orientation.", "Sunlight (AM1.5G) offers 37.6 mA/cm² above the band gap of 1.25 eV, of which a film 500 nm thick on a mirror, with no reflection at its front, absorbs 30.8. With only the radiative loss of a perfect absorber with that gap, a film's efficiency would be 26.9%.", "HSE06 can hold up moments and open a false gap in a compound of a 4d or 5d metal that is really a metal, as many ruthenates and molybdates are.", "The remaining notes are on the crystal's structure and ground state.", "The crystal's relaxation moved far from the starting structure.", "The magnetic order is undecided, since the lowest states are too close to rank with confidence. The spins lie 10.2 Å or more apart and hardly couple, so they would be paramagnetic at all but the lowest temperatures.", "The ground state's band edges weren't searched for again with spin–orbit coupling, so its gap with that may be too wide."]}, "run_times": {"this_property": ["HSE06 single point with band energies, 2 runs (53 atoms, 8 k-points, bands at 5 k-points, spin-polarised): 2.5 to 3.8 min each on 32 vCPUs.", "PBEsol+U single point, 2 runs (53 atoms, 8 k-points, spin-polarised): 19 s each on 16 vCPUs (AMD EPYC).", "PBEsol+U search for the lowest filling of the orbitals (53 atoms, 8 k-points, spin-polarised, light settings): 3.1 min on 16 vCPUs (AMD EPYC).", "r²SCAN+U single point with independent-particle optics (53 atoms, 4×4×4 k-mesh, 437 bands, k·p interpolation between the k-points, spin-polarised): 10 min on 16 vCPUs (AMD EPYC).", "r²SCAN+U single point with independent-particle optics (53 atoms, 4×4×4 k-mesh, 1 k-point for the optics, 85 empty bands, spin-polarised): 17 min on 16 vCPUs (AMD EPYC).", "Together these used 12 vCPU-hours."]}}